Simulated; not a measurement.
{"material": "amorphous Bi₆₉Si₁₆Nb₁₅ oxide", "nominal_atomic_percent": {"Bi": 25.27, "Nb": 5.49, "O": 63.37, "Si": 5.86}, "how_its_cells_were_made": "The learned potential PET-MAD-S 1.6 cooled 6 melts of about 101 atoms (starting temperature 3400 to 4200 K) at 76 to 93 K/ps, with its pressure corrected to DFT's, to 45% of their starting temperature, and then to 300 K in a few ps. VASP, in r²SCAN+rVV10 without spin, then relaxed each glass's atoms and volume at 0 K. Springs kept the hot anions from pairing. So fast a quench leaves more disorder than a real glass has, and the composition may really crystallise or unmix.", "cell": "Number 1 of 6. One cell's values scatter about the glass's.", "atoms_in_the_cell": {"Bi": 25, "Nb": 5, "O": 62, "Si": 6}, "structure": {"method": "A learned potential's quench, last relaxed in r²SCAN+rVV10 by our DFT code.", "cubic_cell_side_angstrom": 11.769, "positions_angstrom": {"Bi": [[6.57, 9.76, 9.77], [3.72, 9.62, 3.14], [0.29, 10.53, 3.79], [11.21, 6.77, 8.85], [9.73, 1.44, 1.22], [8.78, 9.34, 7.11], [7.36, 9.89, 2.02], [3.61, 7.56, 6.83], [6.61, 6.19, 8.29], [0.78, 8.38, 1.02], [0.02, 4.77, 2.95], [0.56, 7.3, 5.46], [9.25, 4.99, 6.13], [0.48, 3.2, 10.49], [4.42, 1.61, 9.81], [6.58, 1.22, 3.12], [2.06, 9.3, 9.28], [6.43, 6.41, 4.76], [6.05, 1.66, 6.66], [10.31, 1.41, 8.08], [2.92, 6.04, 10.07], [3.0, 1.46, 4.01], [9.86, 10.05, 10.39], [8.89, 4.03, 10.01], [2.45, 3.66, 7.42]], "Nb": [[6.04, 3.56, 0.22], [9.58, 8.13, 3.97], [1.6, 0.1, 0.77], [3.09, 3.5, 0.91], [9.82, 6.76, 0.87]], "O": [[3.09, 2.98, 10.72], [0.7, 0.84, 11.12], [7.46, 8.11, 8.65], [10.39, 3.26, 11.54], [4.27, 5.82, 4.7], [1.71, 5.66, 4.13], [2.87, 3.61, 5.34], [8.24, 10.65, 8.82], [5.18, 11.53, 7.04], [6.44, 0.3, 10.41], [2.54, 10.49, 0.04], [8.02, 9.41, 11.27], [10.92, 6.45, 4.03], [8.22, 9.41, 3.96], [8.61, 2.71, 2.61], [9.6, 11.36, 6.49], [0.1, 11.13, 1.65], [11.11, 6.11, 6.84], [9.12, 6.13, 11.12], [5.03, 2.3, 1.03], [4.55, 4.77, 0.39], [11.02, 3.68, 4.71], [2.5, 11.29, 2.86], [7.21, 4.6, 1.31], [8.65, 7.02, 5.34], [0.87, 1.72, 3.94], [5.68, 7.46, 6.73], [1.5, 4.31, 0.52], [8.72, 5.53, 8.25], [10.28, 8.85, 8.51], [2.83, 0.2, 5.73], [8.29, 11.75, 2.1], [8.69, 7.51, 2.18], [4.18, 2.46, 7.84], [3.28, 4.03, 2.82], [9.67, 5.04, 2.0], [5.21, 1.86, 4.81], [5.84, 3.2, 10.13], [10.59, 3.48, 8.8], [7.69, 2.22, 0.05], [1.1, 5.16, 9.43], [1.62, 7.71, 10.82], [6.87, 5.15, 6.39], [7.57, 0.59, 4.95], [3.17, 9.85, 7.37], [1.71, 8.91, 3.81], [1.12, 7.87, 8.03], [4.34, 9.82, 5.11], [8.98, 2.08, 6.56], [10.22, 1.13, 4.44], [10.65, 8.38, 0.02], [10.9, 8.97, 2.78], [0.04, 1.9, 6.53], [3.7, 7.91, 9.04], [11.71, 6.43, 1.28], [10.73, 8.86, 5.38], [2.45, 1.75, 1.38], [8.28, 1.93, 9.23], [7.73, 4.78, 3.92], [3.43, 5.49, 7.87], [5.65, 11.02, 2.77], [9.14, 0.33, 11.13]], "Si": [[3.88, 10.87, 6.3], [7.81, 1.13, 10.57], [3.1, 4.82, 4.24], [9.06, 0.78, 5.53], [11.46, 2.14, 4.97], [8.3, 4.29, 2.51]]}}, "density": {"method": "The volume that VASP's r²SCAN+rVV10 gave after the learned potential's quench.", "known_error": "It was 4% from the measured density (root mean square) in 45 oxide glasses and dense films.", "g_per_cm3": 6.98}, "thermal_conductivity": {"method": "Calculated by the harmonic theory of Allen and Feldman, in r²SCAN+rVV10 without spin, by our plane-wave PAW DFT code. That relaxed the cell's atoms again at its volume, to 0.003 eV/Å, and found its force constants by perturbation theory, at 500 eV and Γ. They were interpolated to 4×4×4 wavevectors, with the long-ranged forces of the Born charges. A mode's diffusivity sums its couplings to the others by the heat flux, and we gave that sum's delta function a Gaussian's standard deviation of 0.94 meV, which is four spacings of the lower half of the modes. The modes have Bose–Einstein statistics, and the structure is frozen at every temperature. Anharmonicity, the long free paths of sound waves, any electrons' heat and a film's interfaces are left out.", "known_error": "It usually reads low, and it failed its check on films. For about 55 bulk oxide glasses at room temperature, it gave a median 0.8 of the measured value, and 0.65 to 1.1 for eight in ten. About a quarter of those were measured as diffusivities, which we multiplied by our own heat capacities. For 19 oxide and nitride films the median was 0.8 too, but that range was 0.5 to 1.6, and it predicted the changes between one laboratory's films no better than assuming none. In–Zn and In–Ga–Zn oxides read 0.45 to 0.75, and no oxide of Hf or Zr could be checked. Other temperatures are nearly unchecked, and the cold values can be much lower still, as Si₃N₄'s was at 100 K.", "cautions": ["Some of these results are doubtful; see the notes after them."], "at_300_k_w_per_m_k": 0.478, "along_x_y_and_z_at_300_k_w_per_m_k": [0.479, 0.484, 0.47], "by_temperature_w_per_m_k": {"100 K": 0.266, "150 K": 0.349, "200 K": 0.408, "250 K": 0.449, "300 K": 0.478, "400 K": 0.513, "500 K": 0.532, "600 K": 0.543}, "notes_on_the_results": {"cautions": ["In this cell, some interpolated modes away from Γ are imaginary, and are left out."]}}, "dielectric_response": {"method": "Perturbation theory in r²SCAN+rVV10 by our DFT code, on a shifted 2×2×2 mesh, with the ions' part from the harmonic modes at Γ. One soft mode can dominate that part in a cell.", "known_error": "These weren't themselves checked against measurements. In 356 oxide cells both constants were a median 2% above those of a method in VASP, whose static constant erred by about 25% against measured oxides. That one was 1.6 to 1.8 times too high for five of nine films with much La or Zr, and only 0.4 to 0.6 of the four highest measured constants, those of Nb₂O₅, SrTa₂O₆, LaLuO₃ and a bismuth borate.", "electronic_dielectric_constant": 4.46, "static_dielectric_constant": 25.2, "mean_born_charges_e": {"Bi": 3.92, "Nb": 5.6, "O": -2.38, "Si": 3.63}}, "run_times": ["r²SCAN+rVV10 relaxation, perturbation theory with a field and Allen–Feldman sums in our DFT code (98 atoms): 777 s on 16 vCPUs (AMD EPYC)."]}